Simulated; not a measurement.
{"formula": "Sr2MnInS5", "space_group": "Cmc2_1", "property": "orbital make-up of the electronic states", "method": {"name": "r²SCAN, with Löwdin's projections of the states", "program": "our DFT code", "known_error": "In our tests on 61 crystals, our DFT code and VASP agreed within 0.05 eV on a centre and 1 point on a share nine times in ten, but another choice of orbitals often changes a share by 10 to 60% of itself, and typically moves a centre by 0.1 eV, or by 0.3 for an early metal's d and 0.7 for a metal's p."}, "notes": ["Our DFT code projects the states on free atoms' orbitals, made orthogonal by Löwdin's method, and our own script averages over energy, so counts and shares are approximate.", "A shell's centre is the mean energy of the middle 80% of its filled states, over all its element's atoms, and its marks are the means around their 10% and 90% points. Its count includes its share of the bonds, so a formally empty shell has one too.", "Energies are from the Fermi level, and states are counted down to −12 eV, or −17 for In 5s, In 5p and S 3p. A shell may have gaps between its marks, so its centre is a mean and needn't be a level. Weight in a distant band can pull a mark far out, and the centre too.", "Densities of states are of both spins, and are converged to about 5%, except beside narrow peaks and in dips. Those at the Fermi level are averaged over about 0.1 eV, so beside a steep edge they take in its tail.", "The rest of the states lies in shells that aren't named, such as most elements' outer s, or in no orbital, as between the atoms. Most metals' empty p shells aren't projected on, so their neighbours' counts and shares take in part of that weight.", "The empty d shell of Sr is projected on for the shares, and not for the counts.", "The d shell of Sr is wide enough to take in part of the neighbours' states, so its weight at the Fermi level can be too high.", "These states are calculated without spin–orbit coupling, which would split In 5p.", "The remaining notes are on the crystal's structure and ground state.", "r²SCAN can give a metal moments that are too large, or that the real one lacks, and can choose the wrong order."], "caution": "The crystal's structure or ground state is in some doubt; see the notes after the results.", "values": {"filled_shells": {"Mn 3d": {"electrons_per_atom": 5.3, "centre_eV": -3.13, "lower_mark_eV": -4.2, "upper_mark_eV": -1.3}, "In 5s": {"electrons_per_atom": 0.9, "centre_eV": -6.94, "lower_mark_eV": -13.1, "upper_mark_eV": -4.2}, "In 5p": {"electrons_per_atom": 1.6, "centre_eV": null, "lower_mark_eV": null, "upper_mark_eV": -2.1}, "S 3p": {"electrons_per_atom": 5.0, "centre_eV": -2.41, "lower_mark_eV": -4.4, "upper_mark_eV": -1.0}}, "states_at_the_fermi_level_per_eV_per_atom": 0.084, "mean_states_per_eV_per_atom_in_ranges_from_the_fermi_level": {"−1.5 to 0 eV": 0.52, "−0.3 to 0 eV": 0.29, "0 to 0.3 eV": 0.096, "0 to 1.5 eV": 0.074}, "shares_at_the_fermi_level_percent": {"S 3p": 64, "Mn 3d": 27, "Sr 4d": 4, "In 5p": 1, "the rest": 4}, "states_at_the_fermi_level_per_eV_per_atom_of_its_element": {"Sr 4d": 0.014, "Mn 3d": 0.2, "In 5s": 0.0, "In 5p": 0.004, "S 3p": 0.098}}, "structure": {"cell": {"a": 3.874, "b": 17.686, "c": 12.498}, "sites": [["Sr", "4a", 0, 0.1023, 0], ["Sr", "4a", 0, 0.1298, 0.3513], ["Mn", "4a", 0, 0.2302, 0.624], ["In", "4a", 0, 0.4373, 0.206], ["S", "4a", 0, 0.0583, 0.5876], ["S", "4a", 0, 0.2719, 0.9975], ["S", "4a", 0, 0.2954, 0.2445], ["S", "4a", 0, 0.3658, 0.6676], ["S", "4a", 0, 0.4949, 0.3796]], "relaxed_in": "r²SCAN", "starting_structure": "a calculated one from the Alexandria database"}, "ground_state": {"method": "r²SCAN", "program": "our DFT code", "energy_above_hull_meV_per_atom": 77, "magnetic_order": "antiferromagnetic", "kind_of_order_is_decided_in_this_method": false}, "notes_on_the_results": {"notes": ["Part of In 5p lies far down, among the s bands, which pull its lower mark down to −12.8 eV, and can pull its centre too, which comes out at −6.30 eV, so neither is given as a value.", "Within 1.5 eV of the Fermi level the density of states, per eV and atom and averaged over about 0.1 eV, is highest (1.13) at −1.40 eV. Within 1.5 eV of the Fermi level it is lowest (0.000) at +1.30 eV.", "The remaining notes are on the crystal's structure and ground state.", "The magnetic order is undecided, since the lowest states are too close to rank with confidence.", "In its magnetic order, a distortion shifts atoms by up to 0.04 Å, which is averaged out in the structure that is given.", "The ground state's bands, in r²SCAN, touch or overlap only slightly, and that functional can close a real gap."]}, "run_times": {"this_property": ["Our DFT code, r²SCAN single point with density of states, 2 runs (36 atoms, 60 k-points, 432-point k-mesh for the density of states, spin-polarised): 8.2 to 9.2 min each on 16 vCPUs (AMD EPYC).", "Of these, the runs added for the analysis of the shells (methods run: r²SCAN) used 2.4 vCPU-hours.", "Of these, the runs added for the analysis of the Fermi level (methods run: r²SCAN) used 2.2 vCPU-hours.", "A calculation may also rest on runs that weren't added for it."]}}